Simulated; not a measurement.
{"series": "ZrCp2* → Zr(Cp)* + (Cp)* (Cp is cyclopentadienyl, C5H5), on the clean faces of conductors", "what_changes": "the face", "about": "These values are gathered from the members' own records, and the series may have further members that aren't given here. A pair of members is compared in the methods that have both. The methods disagree on it if two put it in opposite orders, each by more than any stated margin, and it's otherwise too close to tell if one is within that margin. Signs are counted likewise. A percentage is null where the mean size is within the margin. Agreement between methods doesn't show that they're right.", "quantities": [{"quantity": "the reaction's energy, in eV", "methods_and_checks": ["Plane-wave PAW DFT. rev-vdW-DF2 made the structures and vibrations, from starts that learned potentials proposed, and r²SCAN+rVV10, optB88-vdW and RPBE are single points on those structures. optB88-vdW is close kin to rev-vdW-DF2, so their agreement shows little, and RPBE has no dispersion, so it binds large fragments too weakly. A star marks what is adsorbed. Each fragment is alone in its cell on a clean face, where a film that grows is crowded and rough. Energies are electronic, with no zero-point energy unless they say so. Against 9 binding energies of H, O and small molecules on Ru, Rh and Ir, derived from measurements, the mean absolute error was 0.33 eV (29% of the mean size) in rev-vdW-DF2, 0.49 (43%) in r²SCAN+rVV10, 0.33 (29%) in optB88-vdW and 0.29 (25%) in RPBE. In rev-vdW-DF2, all of them were too strong. RPBE's error is mostly that of NH₃ and two alkanes, which it binds too weakly or not at all. In rev-vdW-DF2, 7 differences between them of over 0.2 eV (0.61 on average) were 25% off, and 100% had the right sign. So rev-vdW-DF2 missed our pass mark (0.2 eV and 25%, with differences under 50% off and 85% right in sign). Trends between faces are barely tested. No measured case had a halogen, a precursor or a large ligand, or was on Mo or a compound. In all 26 whole reactions that were checked against tabulated enthalpies (of metal halides, carbonyls and RuO₄), all four methods put the way from the gaseous precursor to the film too far uphill, by a mean 1.6 to 1.9 eV a molecule (47% to 57% of the mean size). Their spread doesn't show this error, and how it's shared among the steps is unknown."], "members": [{"member": "D0₂₃-ZrAl₃(110)", "rev-vdW-DF2": -0.43, "r²SCAN+rVV10": -0.42, "optB88-vdW": -0.47, "RPBE": -0.78}, {"member": "ZrSi₂(021)", "rev-vdW-DF2": -0.21, "r²SCAN+rVV10": -0.2, "optB88-vdW": -0.16, "RPBE": -0.17}], "agreement": {"margin": 0.05, "all methods but RPBE": {"on_each_member's_sign": {"agree": 2, "disagree": 0}, "on_each_pair's_order": {"agree": 1, "disagree": 0}}, "all methods": {"on_each_member's_sign": {"agree": 2, "disagree": 0}, "on_each_pair's_order": {"agree": 1, "disagree": 0}}, "r²SCAN+rVV10 against rev-vdW-DF2": {"on_each_member's_sign": {"agree": 2, "disagree": 0}, "on_each_pair's_order": {"agree": 1, "disagree": 0}, "mean_difference": 0.01, "mean_absolute_difference_as_percent_of_the_mean_size": 3.1, "mean_absolute_difference_in_changes_between_members_as_percent_of_their_mean_size": 0.0}, "optB88-vdW against rev-vdW-DF2": {"on_each_member's_sign": {"agree": 2, "disagree": 0}, "on_each_pair's_order": {"agree": 1, "disagree": 0}, "mean_difference": 0.005, "mean_absolute_difference_as_percent_of_the_mean_size": 14.1, "mean_absolute_difference_in_changes_between_members_as_percent_of_their_mean_size": 40.9}, "RPBE against rev-vdW-DF2": {"on_each_member's_sign": {"agree": 2, "disagree": 0}, "on_each_pair's_order": {"agree": 1, "disagree": 0}, "mean_difference": -0.155, "mean_absolute_difference_as_percent_of_the_mean_size": 60.9, "mean_absolute_difference_in_changes_between_members_as_percent_of_their_mean_size": 177.3}}}, {"quantity": "the barrier, as the rise from the reactants to the highest of them, the top and the products, in eV", "methods_and_checks": ["Plane-wave PAW DFT. rev-vdW-DF2 made the structures and vibrations, from starts that learned potentials proposed, and r²SCAN+rVV10, optB88-vdW and RPBE are single points on those structures. optB88-vdW is close kin to rev-vdW-DF2, so their agreement shows little, and RPBE has no dispersion, so it binds large fragments too weakly. A star marks what is adsorbed. Each fragment is alone in its cell on a clean face, where a film that grows is crowded and rough. Energies are electronic, with no zero-point energy unless they say so. Against 15 barriers of small molecules on Ru, Rh, Ir and NiAl, derived from measurements (three are those of functionals that match molecular beams, one of them RPBE), the mean absolute error was 0.41 eV (46% of the mean size) in rev-vdW-DF2, 0.50 (55%) in r²SCAN+rVV10, 0.35 (39%) in optB88-vdW and 0.16 (18%) in RPBE. On average rev-vdW-DF2 put the 7 from the gas 0.56 eV (77%) too low, the 5 splittings on the surface 0.29 eV (31%) too low and the 3 recombinations 0.28 eV (22%) too high. In rev-vdW-DF2, 29 differences between them of over 0.2 eV (0.87 on average) were 58% off, and 86% had the right sign. So rev-vdW-DF2 missed our pass mark (0.2 eV and 25%, with differences under 50% off and 85% right in sign). RPBE met it. Trends between faces are barely tested. No measured case had a halogen, a precursor or a large ligand, or was on Mo or a silicide. In all 26 whole reactions that were checked against tabulated enthalpies (of metal halides, carbonyls and RuO₄), all four methods put the way from the gaseous precursor to the film too far uphill, by a mean 1.6 to 1.9 eV a molecule (47% to 57% of the mean size). Their spread doesn't show this error, and how it's shared among the steps is unknown."], "members": [{"member": "D0₂₃-ZrAl₃(110)", "note": "The saddle's mode hardly changes the reacting Zr–C distance, so it's mainly another motion, such as a turn, a slide or an approach to the slab.", "rev-vdW-DF2": 0.32, "r²SCAN+rVV10": 0.37, "optB88-vdW": 0.26, "RPBE": 0.04}, {"member": "ZrSi₂(021)", "rev-vdW-DF2": 1.26, "r²SCAN+rVV10": 1.28, "optB88-vdW": 1.24, "RPBE": 1.11}], "agreement": {"margin": 0.05, "all methods but RPBE": {"on_each_member's_sign": {"agree": 2, "disagree": 0}, "on_each_pair's_order": {"agree": 1, "disagree": 0}}, "all methods": {"on_each_member's_sign": {"agree": 1, "disagree": 0, "too_close_to_tell": 1}, "on_each_pair's_order": {"agree": 1, "disagree": 0}}, "r²SCAN+rVV10 against rev-vdW-DF2": {"on_each_member's_sign": {"agree": 2, "disagree": 0}, "on_each_pair's_order": {"agree": 1, "disagree": 0}, "mean_difference": 0.035, "mean_absolute_difference_as_percent_of_the_mean_size": 4.4, "mean_absolute_difference_in_changes_between_members_as_percent_of_their_mean_size": 3.2}, "optB88-vdW against rev-vdW-DF2": {"on_each_member's_sign": {"agree": 2, "disagree": 0}, "on_each_pair's_order": {"agree": 1, "disagree": 0}, "mean_difference": -0.04, "mean_absolute_difference_as_percent_of_the_mean_size": 5.1, "mean_absolute_difference_in_changes_between_members_as_percent_of_their_mean_size": 4.3}, "RPBE against rev-vdW-DF2": {"on_each_member's_sign": {"agree": 1, "disagree": 0, "too_close_to_tell": 1}, "on_each_pair's_order": {"agree": 1, "disagree": 0}, "mean_difference": -0.215, "mean_absolute_difference_as_percent_of_the_mean_size": 27.2, "mean_absolute_difference_in_changes_between_members_as_percent_of_their_mean_size": 13.8}}}]}